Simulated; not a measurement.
{"formula": "CdSc2S4", "space_group": "Fd-3m", "property": "the gap's shift by zero-point motion and by warming, and its slope", "method": {"name": "the gap with temperature, starting from the crystal as relaxed in r²SCAN", "program": "VASP 6.6.1; our DFT code; the learned potential PET-OMAD; the learned potential PET-MAD", "settings": {"functional": "r2SCAN"}, "run_in": "r²SCAN", "by_quantity": ["band gap: r²SCAN's gap plus its shift to 300 K, by r²SCAN's harmonic phonons, and in part a learned potential's expansion of a structure that it relaxed and DFT didn't", "slope of the gap with temperature, zero-point shift of the gap: r²SCAN's harmonic phonons, and in part a learned potential's expansion of a structure that it relaxed and DFT didn't"], "in_general": "Second-order perturbation theory (Allen, Heine and Cardona, non-adiabatic) shifts the ground state's band edges by PBEsol's or r²SCAN's harmonic phonons, corrected for long polar waves. Thermal expansion comes from a learned potential, which relaxes the crystal itself, and its effect from the ground state's method. Anharmonicity, spin–orbit coupling and excitons are omitted. PBE's zero-point shifts mostly lie within 25% of measured ones (Miglio and others, 2020), and slopes are usually too gentle. A run that names no functional takes r²SCAN where the tool allows that for the crystal, and otherwise PBEsol. In our tests on 15 crystals, r²SCAN's zero-point shifts were 40% over measured ones at the median. PBEsol's shifts are ABINIT's or Quantum ESPRESSO 7.5's, with our own pseudopotentials. r²SCAN's are VASP's, from displaced supercells. Our scripts join the sums and work out α, the expansion, supercells' force constants and, outside ABINIT, the longest waves."}, "caution": "Some of these results are doubtful; see the notes after them.", "values": {"zero-point_shift_of_the_gap_with_r²SCAN's_phonons_in_meV": -88, "shift_of_the_gap_at_300_K_from_the_static_crystal's_with_r²SCAN's_phonons_in_meV": -90, "change_of_the_gap_with_temperature_near_300_K_with_r²SCAN's_phonons_in_meV/K": -0.064, "change_of_the_gap_with_temperature_near_300_K_at_a_fixed_lattice_with_r²SCAN's_phonons_in_meV/K": -0.089, "zero-point_shift_of_the_gap_at_a_fixed_lattice_with_r²SCAN's_phonons_in_meV": -94, "shift_of_the_gap_at_300_K_at_a_fixed_lattice_with_r²SCAN's_phonons_in_meV": -100, "band_gap_at_300_K_with_r²SCAN's_phonons_in_eV": 1.27, "Fröhlich_coupling_α_of_the_more_strongly_coupled_carrier_with_r²SCAN's_phonons": 1.4}, "structure": {"origin_choice": 2, "cell": {"a": 10.774}, "sites": [["Cd", "8a", 0.125, 0.125, 0.125], ["Sc", "16d", 0.5, 0.5, 0.5], ["S", "32e", 0.2603, 0.2603, 0.2603]], "relaxed_in": "r²SCAN", "starting_structure": "a calculated one from the Materials Project"}, "notes_on_the_results": {"notes": ["The gap with temperature, by the non-adiabatic theory of Allen, Heine and Cardona in VASP, with r²SCAN's electrons and harmonic phonons in the ground state's own cell. Between the ground state's band edges this calculation has a gap of 1.36 eV.", "At a fixed lattice, zero-point motion moves the valence edge (at Γ) by +64 meV and the conduction edge (at Γ) by −29, and so the gap by −94. At 300 K these are +89, −12 and −100 meV.", "For comparison, the long-range field of polar phonons alone would bind a hole by 61 meV (α = 1.4, with ⟨√m⟩² = 0.84 electron masses), and an electron by 37 meV (α = 0.87, with ⟨√m⟩² = 0.31 electron masses). That is Fröhlich's αħω, with ε∞ = 6.5, ε₀ = 14.6 and a mean polar phonon of 42 meV. The Born charges and ε∞ are by perturbation theory in our DFT code, with r²SCAN.", "The phonons' mean energy is 26 meV. The atoms' root mean square displacements along one axis at 0 and 300 K are, in pm: S 5.1 and 9.4; Sc 4.8 and 9.7; Cd 4.3 and 10.8.", "The thermal expansion is by the quasi-harmonic approximation to first order, in the learned potential PET-OMAD, on a structure that the potential relaxed and DFT didn't. Put on the ground state's own cell, it changes the volume by +0.53% at 0 K and +0.96% at 300 K. In r²SCAN that moves the gap by +6 and +11 meV, with a slope of +0.025 meV/K near 300 K. A second learned potential, PET-MAD, gives its own expansion, likewise of a structure that it relaxed, by which the gap in r²SCAN moves by +6 and +10 meV, with a slope of +0.024 meV/K. Such potentials' expansions are typically 10 to 20% off measurement.", "In all, the gap lies −88 meV from the static crystal's at 0 K, and −90 meV at 300 K. Near 300 K it changes by −0.064 meV/K: −0.089 by vibrations and +0.025 by expansion. With r²SCAN's static gap of 1.36 eV, that leaves 1.27 eV at 300 K.", "The phonons were calculated in one supercell, of 56 atoms and with one wave vector for its electrons, and interpolated to a mesh of 10×10×10, with a correction for longer polar waves. Halving that mesh moves the shifts at 0 and 300 K by 26 and 20 meV, and the slope by 0.04 meV/K. The sum's broadening, of 20 meV, makes the polar phonons' part of the slope a tenth or two too steep."], "on_the_method": {"caveats": ["A second learned potential, PET-MAD, gives its own expansion, likewise of a structure that it relaxed, by which the gap in r²SCAN moves by +6 and +10 meV, with a slope of +0.024 meV/K. Such potentials' expansions are typically 10 to 20% off measurement."]}}, "run_times": {"this_calculation": ["Our DFT code, r²SCAN single point, 8 runs (14 atoms): from 7 s to 12 s (both of those: 5×5×5 k-mesh) on 4 vCPUs (AMD EPYC), summing to 67 s.", "Our DFT code, r²SCAN DFPT permittivity and Born charges with their ground state (14 atoms, 4×4×4 k-mesh, further k-points of its own for the field's response): 19 s on 16 vCPUs (Intel Xeon).", "The learned potential PET-OMAD, relaxation, and quasi-harmonic phonons in supercells (14-atom unit cell): 76 s on 4 vCPUs (AMD EPYC).", "Our DFT code, r²SCAN single point with band energies, 7 runs (14 atoms, 3×3×3 k-mesh, bands at 8 k-points): 5 to 10 s each on 4 vCPUs (AMD EPYC), summing to 48 s.", "The learned potential PET-MAD, relaxation, and quasi-harmonic phonons in supercells (14-atom unit cell): 84 s on 4 vCPUs (AMD EPYC)."]}}